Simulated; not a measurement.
{"formula": "Cs3MoF6", "space_group": "I4/mmm", "property": "magnetic ground state among collinear orders", "method": {"name": "r²SCAN+U (U = 2.7 eV on Mo)", "program": "dft", "known_error": "On oxides and halides with a U in our tests, it told rightly whether a magnet has a net moment or is an antiferromagnet in 158 of 184, missed measured ordered moments by 0.3 μB on average, and gave an order to 10 of 11 that really have none. Its competing phases and elements may have used any of our builds. Put on one zero, their energies agreed within 0.13 meV per atom in nine of ten, but about one magnetic run in fifty ended in another state."}, "notes": ["The moments are spins alone, and a site's is that within a sphere whose radius is about 0.4 of its atom's shortest bond. That holds only a third to three quarters of a 4d or 5d ion's spin.", "A label such as F2 counts that element's sites, in the structure's order.", "The gap in r²SCAN+U may be too narrow, but a U on Mo or W can also open a gap in a crystal that is really a metal."], "caution": "Some of these results are doubtful; see the notes after them.", "structure": {"cell": {"a": 6.775, "c": 10.112}, "sites": [["Cs", "2a", 0, 0, 0], ["Cs", "4d", 0, 0.5, 0.25], ["Mo", "2b", 0, 0, 0.5], ["F", "4e", 0, 0, 0.2906], ["F", "8j", 0.1978, 0.5, 0]], "relaxed_in": "r²SCAN+U (U = 2.7 eV on Mo)", "starting_structure": "a calculated one from the Alexandria database"}, "values": {"magnetic_order": "ferromagnetic", "kind_of_order_is_decided_in_this_method": false, "net_moment_μB_per_formula_unit": 3.0, "magnetisation_T": 0.15, "site_moments_μB": {"Mo": 1.72, "F2": 0.04}, "list_of_orders": [{"order": "spins opposed in all of the Mo–Mo pairs at 6.77 Å and half at 6.97 Å", "energy_meV_per_magnetic_atom": -0.2}, {"order": "spins opposed in half of the Mo–Mo pairs at 6.77 Å and half at 6.97 Å", "energy_meV_per_magnetic_atom": -0.1}, {"order": "parallel spins", "energy_meV_per_magnetic_atom": 0}, {"order": "spins opposed in none of the Mo–Mo pairs at 6.77 Å and all at 6.97 Å", "energy_meV_per_magnetic_atom": 0.0}]}, "ground_state": {"method": "r²SCAN+U", "program": "dft", "energy_above_hull_meV_per_atom": 50}, "notes_on_the_results": {"notes": ["By their coarse meshes of k-points, the list's energies can be several meV off.", "The lowest orders that were compared lie within 1 meV per magnetic atom of each other, so in this method the crystal would order only below about 10 K, if at all, unless other pairs of spins couple more strongly.", "The crystal lies 50 meV per atom above another structure of this formula, one built by analogy with a form of Rb₃MoF₆, in space group Fm-3m.", "The magnetic order is undecided, since the lowest states are too close to rank with confidence. One of them has opposed spins and no net moment, and the values are for another.", "No state is clearly lower than this one, of those found from five collinear starts. The list's distances and energies, per Mo, are from rougher runs with fewer k-points, on the structure relaxed from parallel spins. With the full k-points, and relaxed only where that promised a gain, the best other state lies 0.2 meV per Mo lower. That is so slight that parallel spins are shown by convention. The gap depends on the order: in r²SCAN+U and on the same k-points, another state, with opposed spins and no net moment, has a gap that is 0.09 eV wider. The list leaves out the state without moments, which lies at +3145."]}}